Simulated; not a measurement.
{"formula": "CsRb2PbBr5", "space_group": "Immm", "property": "band gap", "method": {"name": "HSE06, without phonons or spin–orbit coupling, but for the values that name the coupling", "program": "dft", "known_error": "In our tests on ten halides of Tl or Pb, HSE06 without spin–orbit coupling missed the measured gap by 0.3 eV on average, either way."}, "notes": ["The change that spin–orbit coupling makes to the gap is from HSE06 made self-consistent with it.", "In our tests on five halides of Tl or Pb, HSE06's gap with the coupling was 0.4 to 1.0 eV narrower than the measured one.", "Coordinates of k are in the reciprocal axes of the conventional cell."], "values": {"band_gap_eV": 3.39, "gap_type": "indirect", "valence_top_at": "zone-boundary point k = (0.5, 0.5, 0)", "conduction_bottom_at": "zone-boundary point k = (0.5, 0, 0.5)", "least_direct_gap_eV": 3.47, "least_direct_gap_at": "zone-boundary point k = (0.5, 0.5, 0)", "band_gap_with_spin_orbit_eV": 2.77, "least_direct_gap_with_spin_orbit_eV": 2.85}, "structure": {"cell": {"a": 5.715, "b": 8.024, "c": 16.556}, "sites": [["Cs", "2a", 0, 0, 0], ["Rb", "4j", 0.5, 0, 0.2968], ["Pb", "2c", 0.5, 0.5, 0], ["Br", "2d", 0.5, 0, 0.5], ["Br", "8l", 0, 0.254, 0.3671]], "relaxed_in": "r²SCAN+rVV10", "starting_structure": "a calculated one from the Alexandria database"}, "ground_state": {"method": "r²SCAN+rVV10", "program": "dft", "energy_above_hull_meV_per_atom": 55, "band_gap_eV": 3.03, "band_gap_with_spin_orbit_eV": 2.4, "magnetic_order": "none"}, "run_times": {"this_property": ["HSE06 single point with band energies, 2 runs (9 atoms, bands at 2 k-points): 6 s (16 k-points) and 11 s (9 k-points) on 16 vCPUs.", "HSE06+SOC single point with band energies (9 atoms, 9 k-points, bands at 2 k-points): 56 s on 16 vCPUs (Intel Xeon).", "Together these used 19 vCPU-minutes."]}}